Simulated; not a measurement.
{"formula": "C4H8Cl4N3O2P3", "space_group": "Cc", "property": "relaxed structure and formation energy", "method": {"name": "r²SCAN+rVV10", "program": "dft", "known_error": "On molecular and organic crystals with hydrogen in our tests, none with a Hubbard U, it put 14 formation energies 0.1 eV per atom below their measured enthalpies, and made volumes 5% too small, on average. Its competing phases and elements may have used any of our builds. Put on one zero, their energies agreed within 0.13 meV per atom in nine of ten, but about one magnetic run in fifty ended in another state."}, "notes": ["The hull is built from a list of measured and predicted phases of these elements, in the same method. Most of those were relaxed by a learned potential and then loosely by DFT, which in a few left the potential's cell as it was.", "The formation energy leaves out zero-point energy, which matters with so much hydrogen.", "The cohesive energy is relative to free atoms, and not to free molecules.", "An organic compound can lie far above the hull and still keep, since its bonds change only over high barriers.", "The groups are judged by their atoms' distances, and leave out bonds to metals.", "A label such as C1 counts that element's sites, in the structure's order.", "The formation energy is relative to graphite, H₂ molecules, black P (measured enthalpies usually start from red P or else from white P, which lies higher), O₂ molecules, N₂ molecules and Cl₂ molecules.", "Our list of phases has no other structure of this formula, so none was compared.", "In a crystal of molecules, the gap in r²SCAN+rVV10 was typically 35 to 45% narrower than by G₀W₀ in our tests."], "values": {"formation_energy_eV_per_atom": -0.566, "energy_above_hull_meV_per_atom": 176, "cohesive_energy_eV_per_atom": 4.13, "band_gap_eV": 4.7, "gap_is_direct": true, "least_direct_gap_eV": 4.7, "density_g_per_cm3": 1.91, "volume_Å3_per_atom": 13.22, "magnetic_order": "none", "covalent_groups_of_non_metals_per_formula_unit": {"C4H8Cl4N3O2P3": 1}, "dimensions_of_bonding": 0, "is_polar": true, "nearest_neighbours_Å": {"C–H": 1.09, "C–O": 1.46, "P–N": 1.57, "P–O": 1.57, "P–Cl": 2.01}, "neighbours": {"C1 and C4": "2 H at 1.09 to 1.10 Å (109° apart), 1 O at 1.46 Å and 1 C at 1.52 Å (O–C–C 111°)", "C2": "1 H at 1.10 Å and 3 C at 1.52 Å", "C3": "3 H at 1.09 Å and 1 C at 1.52 Å", "H1, H2, H3, H4, H5, H6, H7 and H8": "1 C at 1.09 to 1.10 Å", "P1 and P2": "2 N at 1.57 to 1.59 Å (118 to 120° apart) and 2 Cl at 2.01 to 2.02 Å", "P3": "2 O at 1.57 and 1.58 Å and 2 N at 1.59 and 1.60 Å", "O1 and O2": "1 C at 1.46 Å and 1 P at 1.57 to 1.58 Å (C–O–P 116 to 117°)", "N1, N2 and N3": "2 P at 1.57 to 1.60 Å (120 to 123° apart)", "Cl1, Cl2, Cl3 and Cl4": "1 P at 2.01 to 2.02 Å"}, "lowest_mixture_of_other_formulas": [{"formula": "NH4Cl", "space_group": "P-43m", "share_of_atoms": 0.5, "formation_energy_eV_per_atom": -0.706, "structure_is_from": "the Materials Project"}, {"formula": "C", "share_of_atoms": 0.167}, {"formula": "PON", "space_group": "I2_12_12_1", "share_of_atoms": 0.125, "formation_energy_eV_per_atom": -1.325, "structure_is_from": "the Materials Project"}, {"formula": "PCl3", "space_group": "P2_12_12_1", "share_of_atoms": 0.111, "formation_energy_eV_per_atom": -0.875, "structure_is_by_analogy": true}, {"formula": "P2O5", "space_group": "Pnma", "share_of_atoms": 0.058, "formation_energy_eV_per_atom": -2.163, "structure_is_from": "the Materials Project"}, {"formula": "P", "share_of_atoms": 0.039}], "energy_above_that_mixture_meV_per_atom": 176}, "measured": ["Measured at 120 K: a = 14.830 Å, b = 6.093 Å, c = 15.411 Å and β = 109.50° (Crystal Structure Report Archive 484, 2008; COD 1519989). The relaxed volume is 3.3% smaller. In the measured cell, the relaxed fractional coordinates put every atom but H within 0.10 Å of its measured place, and every H within 0.24 Å. A measured place of H is often rough, above all where it was found with X-rays, which hardly see H and put it too near the atom that it is bonded to.", "Measured: volume 13.67 Å³/atom (120 K, diffraction)."], "structure": {"cell": {"a": 14.617, "b": 5.993, "c": 15.366, "beta": 109.48}, "sites": [["C", "4a", 0, 0.0745, 0], ["C", "4a", 0.0163, 0.1756, 0.5015], ["C", "4a", 0.0461, 0.2637, 0.6001], ["C", "4a", 0.4249, 0.2069, 0.942], ["H", "4a", -0.006, 0.2151, 0.6337], ["H", "4a", 0.0506, 0.4455, 0.601], ["H", "4a", 0.0661, 0.1643, 0.037], ["H", "4a", 0.074, 0.2083, 0.4725], ["H", "4a", 0.1169, 0.1983, 0.6415], ["H", "4a", 0.3659, 0.227, 0.9703], ["H", "4a", 0.4375, 0.0299, 0.935], ["H", "4a", 0.4439, 0.3826, 0.53], ["P", "4a", 0.1918, 0.2616, 0.2995], ["P", "4a", 0.2783, 0.2622, 0.1659], ["P", "4a", 0.3752, 0.4479, 0.3359], ["O", "4a", 0.3919, 0.2932, 0.8477], ["O", "4a", 0.47, 0.3406, 0.4055], ["N", "4a", 0.1855, 0.2226, 0.1952], ["N", "4a", 0.2846, 0.3778, 0.3666], ["N", "4a", 0.3702, 0.3807, 0.2344], ["Cl", "4a", 0.0722, 0.4281, 0.2983], ["Cl", "4a", 0.171, 0.0339, 0.8528], ["Cl", "4a", 0.2356, 0.4295, 0.0451], ["Cl", "4a", 0.3175, 0.0326, 0.6254]], "relaxed_in": "r²SCAN+rVV10", "before_relaxation": {"source": "a measured one from the Crystallography Open Database", "space_group": "Cc", "cell": {"a": 14.83, "b": 6.093, "c": 15.411, "beta": 109.5}, "sites": [["C", "4a", 0, 0.076, 0], ["C", "4a", 0.0196, 0.1674, 0.4991], ["C", "4a", 0.0484, 0.256, 0.5952], ["C", "4a", 0.4307, 0.218, 0.9371], ["H", "4a", 0.0029, 0.206, 0.6247], ["H", "4a", 0.0486, 0.4168, 0.5934], ["H", "4a", 0.058, 0.1512, 0.0402], ["H", "4a", 0.0731, 0.1913, 0.4742], ["H", "4a", 0.1126, 0.2031, 0.6305], ["H", "4a", 0.3789, 0.2337, 0.9637], ["H", "4a", 0.4444, 0.0597, 0.9345], ["H", "4a", 0.448, 0.3994, 0.5257], ["P", "4a", 0.1978, 0.2633, 0.2983], ["P", "4a", 0.284, 0.2545, 0.1662], ["P", "4a", 0.3796, 0.4381, 0.3353], ["O", "4a", 0.3986, 0.306, 0.8447], ["O", "4a", 0.472, 0.3288, 0.4055], ["N", "4a", 0.1912, 0.2234, 0.1961], ["N", "4a", 0.289, 0.38, 0.3668], ["N", "4a", 0.3764, 0.366, 0.2355], ["Cl", "4a", 0.0817, 0.4297, 0.2971], ["Cl", "4a", 0.1772, 0.0229, 0.8525], ["Cl", "4a", 0.2443, 0.4228, 0.0473], ["Cl", "4a", 0.3198, 0.0346, 0.6251]]}}, "notes_on_the_results": {"notes": ["DFT reaches this structure both by itself and after a learned potential has taken the relaxation's first steps. No distortion of lower symmetry was looked for, except any that an order of spins or orbitals brings, so the crystal may be unstable against one.", "Through their 2 N and 2 Cl, P1 and P2 each share corners with 2 P (P–N–P 120 to 123°). Through its 2 O and 2 N, P3 shares corners with 2 P (P–N–P 121 to 123°). That count leaves out C.", "The strongest bonds, judged by their lengths, form separate C₄H₈P₃O₂N₃Cl₄ groups, and the shortest contact between those is H–O at 2.35 Å. Between atoms other than H it is O–Cl at 3.26 Å.", "No moments survive from a start with parallel spins.", "The band gap is direct, at the zone-boundary point k = (0.5, 0.5, −0.5). The conduction bands are as low at a point near k = (0.52, 0.43, 0.19), to within 0.01 eV. Here k is in the reciprocal axes of the conventional cell."]}, "run_times": {"relaxation_and_ground_state": ["The learned potential PET-MAD, first guess at the structure, which DFT may not use (48 atoms): 37 s on 4 vCPUs (AMD EPYC).", "r²SCAN+rVV10 single point, 2 runs (48 atoms, 25 k-points, spin-polarised): 13 to 22 s each on 16 vCPUs (AMD EPYC).", "r²SCAN+rVV10 relaxation, 3 runs (48 atoms): from 22 s (15 k-points, 8 steps) to 35 s (25 k-points, 10 steps) on 16 vCPUs (AMD EPYC), summing to 80 s.", "r²SCAN+rVV10 single point with band energies, 2 runs (48 atoms, 25 k-points): 23 s (bands at 60 k-points) and 57 s (bands at 40 k-points) on 16 vCPUs.", "Together these used 54 vCPU-minutes."]}}